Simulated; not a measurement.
{"formula": "Cs3(B12H12)Cl", "space_group": "R-3m", "property": "refractive index and optical absorption", "method": {"name": "r²SCAN by independent particles, moved to HSE06's gap, without excitons, local fields, phonons or spin–orbit coupling", "program": "dft", "known_error": "In our tests on 54 crystals with direct gaps over 1.2 eV, it missed the refractive index measured below the gap by 3% on average, while Abbe numbers were about a quarter too high, and absorption near the edge was often only half the measured."}, "notes": ["The onsets rest on HSE06's gap, which is too narrow in such halides, and leave out excitons, which lower a real edge and so take back part of that error. In our tests on five, that gap lay from 1.5 eV under the measured edge of absorption to 0.3 above it.", "The remaining notes are on the crystal's structure and ground state.", "The gap in r²SCAN is typically 20 to 30% too narrow, by our tests."], "structure": {"cell": {"a": 10.387, "c": 11.784}, "sites": [["Cs", "9d", 0.5, 0, 0.5], ["B", "18h", 0.0569, 0.9431, 0.3862], ["B", "18h", 0.0922, 0.9078, 0.5271], ["H", "18h", 0.0976, 0.9024, 0.306], ["H", "18h", 0.1575, 0.8425, 0.5473], ["Cl", "3a", 0, 0, 0]], "relaxed_in": "r²SCAN", "starting_structure": "a calculated one from the Materials Project"}, "values": {"refractive_index_at_long_wavelengths": 1.75, "electronic_permittivity": 3.05, "refractive_index_at_589_nm": 1.77, "birefringence_at_long_wavelengths": 0.003, "birefringence_at_589_nm": 0.003, "abbe_number": 44, "onset_of_direct_absorption_at_1_per_μm_eV": 6.47, "onset_above_band_gap_eV": 0.1, "onset_of_direct_absorption_at_10_per_μm_eV": 7.26, "direct_absorption_at_589_nm_per_μm": 0, "efficiency_of_an_ideal_solar_cell_0.5_μm_thick_by_direct_absorption_percent": 0.0}, "ground_state": {"method": "r²SCAN", "program": "dft", "energy_above_hull_meV_per_atom": 0, "magnetic_order": "none"}, "notes_on_the_results": {"notes": ["Every transition is moved up by 0.75 eV, which makes the least direct gap 6.38 eV, as in HSE06. That is also its band gap, to within 0.02 eV.", "The transition across r²SCAN's least direct gap, at Γ, is allowed: its Kane energy 2|p|²/m is 2.30 eV, as a mean over polarisations (2.4 across c and 2.2 along c). That is summed over the 3 transitions within about 0.03 eV of the lowest.", "Up to 13 eV, the mean ε₂, smoothed, has peaks of 7.5 at 8.2 eV, 4.2 at 9.2 eV, 4.4 at 10.2 eV and 3.1 at 11.9 eV."]}, "run_times": {"this_property": ["HSE06 single point with band energies (28 atoms, 3×3×3 k-mesh, bands at 4 k-points): 21 s on 16 vCPUs (AMD EPYC).", "r²SCAN single point with independent-particle optics, 2 runs (28 atoms, 54 k-points): 19 s (1 k-point for the optics, 56 empty bands) and 8.2 min (86 empty bands) on 4 vCPUs (AMD EPYC).", "Together these used 39 vCPU-minutes."]}}